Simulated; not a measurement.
{"formula": "RbFeS2", "space_group": "C2/c", "property": "band gap and magnetic moments under pressure", "method": {"name": "r²SCAN+rVV10, from cells of slightly less and more volume with the shape and atoms relaxed, at 0 K", "program": "dft", "known_error": "In our tests of r²SCAN on nine mostly stiff crystals without moments, the gap's dE/d ln V was on average 1.0 eV from the measured one and its dE/dP 7 meV per GPa, though a soft crystal's error per GPa can be many times that, and those tests say nothing of a magnet's slopes."}, "notes": ["The remaining notes are on the crystal's structure and ground state.", "Without a U, the gap in r²SCAN+rVV10 of a compound with moments on an open d shell can be several times too narrow.", "r²SCAN+rVV10 can choose the wrong magnetic order, or give one to a crystal that really has none."], "caution": "Some of these results are doubtful; see the notes after them.", "values": {"gap_slope_with_pressure_meV_per_GPa": -35.6, "gap_slope_with_log_volume_eV": 0.75, "least_direct_gap_slope_with_log_volume_eV": 0.81, "log_moment_slope_with_log_volume": 0.2, "hydrostatic_bulk_modulus_GPa": 21.0}, "structure": {"cell": {"a": 7.14, "b": 11.604, "c": 5.44, "beta": 112.36}, "sites": [["Rb", "4e", 0, 0.1442, 0.25], ["Fe", "4e", 0, 0.5026, 0.25], ["S", "8f", 0.191, 0.3935, 0.0997]], "relaxed_in": "r²SCAN+rVV10", "starting_structure": "a calculated one from the Materials Project"}, "ground_state": {"method": "r²SCAN+rVV10", "program": "dft", "energy_above_hull_meV_per_atom": 0, "band_gap_eV": 1.26, "magnetic_order": "antiferromagnetic"}, "notes_on_the_results": {"notes": ["With 2% less and more volume (steps of 0.02 in ln V), and the shape and atoms relaxed, in the same magnetic order, the pressure changes by +0.44 and −0.40 GPa, which is a bulk modulus of 21.0 GPa. Each 1% of volume changes a by 0.40%, b by 0.42% and c by 0.13%, and the angles too.", "The r²SCAN+rVV10 gap changes by −15 meV when squeezed and by +14 meV when stretched, so dE/d ln V is 0.75 eV and dE/dP is −35.6 meV per GPa.", "The least direct gap changes by −17 meV when squeezed and by +16 meV when stretched, so its dE/d ln V is 0.81 eV and its dE/dP is −38.6 meV per GPa.", "The integral of the spin density's size, which is 0.93 μB per atom, changes by −0.41% when squeezed and by +0.39% when stretched, so d ln m/d ln V is 0.20.", "A slope of under 1 eV in the volume is within the method's error, so even its sign is unsure."]}, "run_times": {"this_property": ["r²SCAN+rVV10 relaxation in a fixed cell, 7 runs (8 atoms, 192 k-points, spin-polarised): from 11 s (1 step) to 27 s (4 steps) on 16 vCPUs (AMD EPYC), summing to 2.5 min.", "r²SCAN+rVV10 single point with band energies, 3 runs (8 atoms, 192 k-points, bands at 50 k-points, spin-polarised): 13 to 16 s each on 16 vCPUs (AMD EPYC), summing to 45 s.", "Together these used 51 vCPU-minutes."]}}